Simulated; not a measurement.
{"formula": "CoPO4", "space_group": "Pna2_1", "property": "relaxed structure and formation energy", "method": {"name": "r²SCAN+U (U = 2.3 eV on Co)", "program": "dft", "known_error": "On oxides and halides with a U in our tests, it missed measured formation enthalpies by 0.03 eV per atom and volumes by 1% on average. Its competing phases and elements may have used any of our builds. Put on one zero, their energies agreed within 0.13 meV per atom in nine of ten, but about one magnetic run in fifty ended in another state."}, "notes": ["The hull is built from a list of measured and predicted phases of these elements, in the same method. Most of those were relaxed by a learned potential and then loosely by DFT, which in a few left the potential's cell as it was.", "The energies of the metals with a U, and of O₂, F₂ and Cl₂, each have a shift that is fitted to measured formation enthalpies.", "A label such as O1 counts that element's sites, in the structure's order.", "The formation energy is relative to Co's fitted energy, black P (measured enthalpies usually start from red P or else from white P, which lies higher) and O₂'s fitted energy.", "In our tests on oxides, the gap in r²SCAN with a U missed measured ones by 0.5 eV on average, and was about as often too wide as too narrow.", "r²SCAN+U can choose the wrong magnetic order, or give one to a crystal that really has none."], "caution": "Some of these results are doubtful; see the notes after them.", "values": {"formation_energy_eV_per_atom": -1.887, "energy_above_hull_meV_per_atom": 68, "band_gap_eV": 1.68, "gap_is_direct": true, "least_direct_gap_eV": 1.68, "density_g_per_cm3": 2.9, "volume_Å3_per_atom": 14.7, "magnetic_order": "antiferromagnetic", "kind_of_order_is_decided_in_this_method": true, "net_moment_μB_per_formula_unit": 0.0, "dimensions_of_bonding": 3, "is_polar": true, "nearest_neighbours_Å": {"P–O": 1.53, "Co–O": 1.83}, "neighbours": {"Co": "4 O (1 at 1.83, 2 at 1.85 and 1 at 1.86 Å) [CoO₄ tetrahedron, angles 106 to 113°]", "P": "4 O (1 at 1.53 and 3 at 1.54 Å)", "O1": "1 P at 1.53 Å and 1 Co at 1.83 Å (P–O–Co 141°)", "O2": "1 P at 1.54 Å and 1 Co at 1.85 Å (P–O–Co 134°)", "O3": "1 P at 1.54 Å and 1 Co at 1.86 Å (P–O–Co 132°)", "O4": "1 P at 1.54 Å and 1 Co at 1.85 Å (P–O–Co 131°)"}, "lowest_mixture_of_other_formulas": [{"formula": "Co2P2O7", "space_group": "P2_1/c", "share_of_atoms": 0.917, "formation_energy_eV_per_atom": -2.133, "structure_is_from": "the Materials Project"}, {"formula": "O2", "share_of_atoms": 0.083}], "energy_above_that_mixture_meV_per_atom": 68}, "structure": {"cell": {"a": 10.43, "b": 5.08, "c": 6.657}, "sites": [["Co", "4a", 0.1527, 0.1667, 0], ["P", "4a", 0.0963, 0.6687, 0.2552], ["O", "4a", 0.0433, 0.2516, 0.7942], ["O", "4a", 0.1028, 0.3708, 0.2166], ["O", "4a", 0.1448, 0.8126, 0.0669], ["O", "4a", 0.1769, 0.7346, 0.4423]], "relaxed_in": "r²SCAN+U (U = 2.3 eV on Co)", "before_relaxation": {"source": "a calculated one from the Materials Project", "space_group": "Pna2_1", "cell": {"a": 10.324, "b": 5.136, "c": 6.583}, "sites": [["Co", "4a", 0.1557, 0.1741, 0], ["P", "4a", 0.094, 0.6793, 0.2502], ["O", "4a", 0.048, 0.2499, 0.7855], ["O", "4a", 0.1046, 0.3856, 0.21], ["O", "4a", 0.1438, 0.8254, 0.0623], ["O", "4a", 0.1727, 0.7447, 0.4414]]}}, "notes_on_the_results": {"notes": ["DFT reaches this structure both by itself and after a learned potential has taken the relaxation's first steps. No distortion of lower symmetry was looked for, except any that an order of spins or orbitals brings, so the crystal may be unstable against one.", "Through its 4 O, Co shares corners with 4 P. Through its 4 O, P shares corners with 4 Co.", "Another structure of this formula, one from the Materials Project in space group Cmcm, lies 53 meV per atom below the crystal. That structure has a formation energy of −1.941 eV per atom and 10.6 Å³ per atom, and is listed with 12 atoms in its primitive cell. On its own mesh of k-points, that structure's gap is 1.4 eV in r²SCAN+U (a full calculation may find another magnetic order, and a gap that differs by about 1 eV).", "Another structure of this formula, one from the Materials Project in space group Pnma, lies 46 meV per atom below the crystal.", "Occupations of the d shells' natural orbitals, out of 1 for each spin, with U = 2.3 eV on Co: Co, majority 1.00 × 2, 0.99 × 3 and minority 1.00, 0.29, 0.23, 0.22, 0.16.", "The electrons with a U may settle in several states, and this is the lowest that a search found in this cell.", "The band gap is direct, at the zone-boundary point k = (0, 0.5, 0). The valence bands are as high at a point near k = (0, 0.33, 0), to within 0.01 eV. Here k is in the reciprocal axes of the conventional cell."]}, "run_times": {"relaxation_and_ground_state": ["The learned potential PET-OMat, first guess at the structure, which DFT may not use (24 atoms): 22 s on 4 vCPUs (Intel Xeon).", "r²SCAN+U single point, 10 runs (24 atoms): from 21 s (36 k-points, light settings) to 56 s (36 k-points, spin-polarised) on 4 vCPUs (AMD EPYC), summing to 5.9 min.", "r²SCAN+U single point, 13 runs (spin-polarised): from 15 s (24 atoms, 36 k-points, light settings) to 37 s (24 atoms, 108 k-points) on 16 vCPUs (AMD EPYC), summing to 4.6 min.", "r²SCAN+U search for the lowest filling of the orbitals, 3 runs (24 atoms, 8 k-points, spin-polarised, light settings): 32 s to 3.7 min each on 4 vCPUs (AMD EPYC), summing to 7.4 min.", "r²SCAN+U relaxation, 3 runs (24 atoms, spin-polarised): from 19 s (36 k-points, 2 steps) to 37 s (36 k-points, 9 steps) on 16 vCPUs (AMD EPYC), summing to 80 s.", "r²SCAN+U single point with band energies, 2 runs (24 atoms, 108 k-points, spin-polarised): 47 s (bands at 19 k-points) and 57 s (bands at 69 k-points) on 16 vCPUs (AMD EPYC).", "Together these used 3.0 vCPU-hours."]}}